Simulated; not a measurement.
{"formula": "Li4Fe3AlO8", "space_group": "R-3m", "property": "altermagnetism and spin splitting", "method": {"name": "r²SCAN+U (U = 2.5 eV on Fe)", "program": "dft", "known_error": "Its classing of a given order agreed with a second analysis for all 137 antiferromagnets in our tests, so it is as sure as the calculated order and structure."}, "notes": ["These values belong to the calculated collinear order, which may well not be the real one, and another order would have others.", "The remaining notes are on the crystal's structure and ground state.", "In our tests on oxides, the gap in r²SCAN with a U missed measured ones by 0.5 eV on average, and was about as often too wide as too narrow.", "r²SCAN+U can choose the wrong magnetic order, or give one to a crystal that really has none."], "structure": {"cell": {"a": 5.842, "c": 14.414}, "sites": [["Li", "3a", 0, 0, 0], ["Li", "9e", 0.5, 0, 0], ["Fe", "9d", 0.5, 0, 0.5], ["Al", "3b", 0, 0, 0.5], ["O", "6c", 0, 0, 0.2442], ["O", "18h", 0.1598, 0.8402, 0.5746]], "relaxed_in": "r²SCAN+U (U = 2.5 eV on Fe)", "starting_structure": "a calculated one, made by putting other elements into a structure from the Materials Project or the Crystallography Open Database and relaxing it with the learned potential PET-OMat"}, "values": {"is_altermagnet": false, "largest_spin_moment_within_a_sphere_μB": 3.99}, "ground_state": {"method": "r²SCAN+U", "program": "dft", "energy_above_hull_meV_per_atom": 34, "magnetic_order": "antiferromagnetic"}, "notes_on_the_results": {"notes": ["In the calculated order, spins are parallel out to 5.06 Å, and opposed in all of the Fe–Fe pairs at 5.09 Å and in none at 5.84 Å. The real crystal's pattern can be another.", "It isn't an altermagnet, since a translation takes one spin's atoms to the other's, which makes the two spins' bands the same at every k-point. None of the orders that were searched is one."]}}